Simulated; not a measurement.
{"material": "amorphous Ta₀.₆Sm₀.₄O₂.₁ on GaN", "family": "amorphous insulators on GaN and silicon carbide", "design": {"channel": "GaN", "host": "Ta", "guest": "Sm", "share": 0.4, "nitrogen": 0}, "what": "one periodic stack of amorphous Ta₀.₆Sm₀.₄O₂.₁ and GaN(0001), with two interfaces", "formula": "Ga120Sm13Ta19H18N120O76", "method": "Quenched from the melt with the learned potential PET-MAD, and partly relaxed in r²SCAN (our DFT code) with the channel's inner planes held. The barriers use this stack's line-up, HSE06 edges for the channel, and dielectric-dependent PBE0 edges for the vibrating glass. The channel is two mirrored halves, whose backs are capped with hydrogen and face each other across a gap.", "check_against_measurements": {"summary": "Barriers for holes were compared with 18 photoemission values from three groups, mostly of simple oxides on GaN. A change of insulator within one group's values was 0.63 eV off, against 1.03 eV for predicting no change, but among the metal oxides alone it was hardly better than predicting no change. Barriers for electrons failed the same check (1.6 eV off, no better than no change), and oxynitrides, the interface's own dipole and the other properties are unchecked.", "properties": {"barrier for holes": {"bar": "missed, with an error in a change of 0.63 eV, where 0.5 was allowed and predicting no change gives 1.03", "least_change_taken_as_resolved": "0.65 eV"}}, "failed": {"barrier for electrons": "an error in a change of 1.63 eV, against a bar of 0.50 and 1.60 for predicting no change"}}, "known_limit": "Against 12 measured cases on GaN and SiC, ten of this method's conduction edges were within about 0.8 eV, as often high as low. MgO's was about 3 eV too low, and that of an oxide of Al and Ti 1.5 eV too high. So a change in the barrier for electrons between insulators was no better than predicting none. Where our DFT code holds a lanthanide's 4f shell in the core, it uses pslibrary's PAW files with an added f projector. That projector was set by agreement with VASP, so a repeat in VASP isn't wholly independent.", "caveats": ["The learned potential treated Sm as Y. DFT has Sm with its 4f shell in the core, so the edges leave out any 4f levels.", "By our own rule, a cell is partly crystallised if its cations' strongest Bragg peak is over half a perfect crystal's. Glassy ones have 0.15 to 0.4 of it, and some lie between.", "The hybrid's gaps of these glasses can miss those of real films by about 2 eV either way. Silica's is 9.9 eV against a measured 8.9 (Afanas'ev and Stesmans, 2000), and MgO's barriers on GaN are 2.3 eV for holes and 0.1 for electrons, against a measured 1.2 and 2.8 (Supardan and colleagues, 2019)."], "against_photoemission": "This very pair wasn't compared. In the check's Ta₂O₅ on GaN, the insulator's conduction edge over the channel's valence edge is 0.78 eV above one group's measured value, and the barrier for holes is 0.44 eV above one group's measured value. This design may miss by another amount.", "quench_ps": 13.8, "partly_crystallised": false, "strongest_bragg_peak_of_the_cations": 0.235, "barriers_ev": {"electrons": 1.463, "holes": 1.156}, "r2scan_gap_at_one_k_point_ev": 2.372, "largest_force_left_ev_angstrom": 0.035, "structure_from_learned_potential": {"lattice_angstrom": [[9.567, 5.524, 0.0], [-9.567, 5.524, 0.0], [0.0, 0.0, 44.881]], "sites_fractional": [["Ga", 0.9957, 0.4925, 0.621], ["Ga", 0.1585, 0.8251, 0.6265], ["Ga", 0.9952, 0.9993, 0.6221], ["Ga", 0.1674, 0.3322, 0.6285], ["Ga", 0.321, 0.6631, 0.6254], ["Ga", 0.3312, 0.1643, 0.6266], ["Ga", 0.5023, 0.5001, 0.627], ["Ga", 0.663, 0.831, 0.6234], ["Ga", 0.494, 0.0003, 0.6252], ["Ga", 0.6647, 0.3341, 0.6258], ["Ga", 0.8321, 0.6702, 0.623], ["Ga", 0.8273, 0.1624, 0.6258], ["N", 0.1597, 0.6638, 0.609], ["N", 0.3255, 0.9943, 0.6119], ["N", 0.166, 0.1665, 0.6115], ["N", 0.3338, 0.4995, 0.6125], ["N", 0.4937, 0.8313, 0.612], ["N", 0.4967, 0.3319, 0.6116], ["N", 0.6626, 0.6652, 0.6099], ["N", 0.8276, 0.9982, 0.6095], ["N", 0.6625, 0.1673, 0.6112], ["N", 0.8292, 0.5003, 0.6105], ["N", 0.9994, 0.8338, 0.6101], ["N", 0.9984, 0.3239, 0.611], ["Ga", 0.1666, 0.6673, 0.5665], ["Ga", 0.3319, 0.9991, 0.568], ["Ga", 0.1676, 0.1678, 0.5679], ["Ga", 0.3335, 0.4995, 0.5685], ["Ga", 0.4987, 0.8329, 0.5678], ["Ga", 0.4994, 0.3334, 0.5679], ["Ga", 0.6654, 0.6659, 0.5669], ["Ga", 0.8325, 0.0001, 0.5667], ["Ga", 0.6663, 0.167, 0.5676], ["Ga", 0.8321, 0.4997, 0.567], ["Ga", 0.0008, 0.8333, 0.5669], ["Ga", 0.0004, 0.3307, 0.5675], ["N", 0.0, 0.5, 0.553], ["N", 0.1667, 0.8333, 0.553], ["N", 0.0, 0.0, 0.553], ["N", 0.1667, 0.3333, 0.553], ["N", 0.3333, 0.6667, 0.553], ["N", 0.3333, 0.1667, 0.553], ["N", 0.5, 0.5, 0.553], ["N", 0.6667, 0.8333, 0.553], ["N", 0.5, 0.0, 0.553], ["N", 0.6667, 0.3333, 0.553], ["N", 0.8333, 0.6667, 0.553], ["N", 0.8333, 0.1667, 0.553], ["Ga", 0.0, 0.5, 0.5094], ["Ga", 0.1667, 0.8333, 0.5094], ["Ga", 0.0, 0.0, 0.5094], ["Ga", 0.1667, 0.3333, 0.5094], ["Ga", 0.3333, 0.6667, 0.5094], ["Ga", 0.3333, 0.1667, 0.5094], ["Ga", 0.5, 0.5, 0.5094], ["Ga", 0.6667, 0.8333, 0.5094], ["Ga", 0.5, 0.0, 0.5094], ["Ga", 0.6667, 0.3333, 0.5094], ["Ga", 0.8333, 0.6667, 0.5094], ["Ga", 0.8333, 0.1667, 0.5094], ["N", 0.1667, 0.6667, 0.4952], ["N", 0.3333, 1.0, 0.4952], ["N", 0.1667, 0.1667, 0.4952], ["N", 0.3333, 0.5, 0.4952], ["N", 0.5, 0.8333, 0.4952], ["N", 0.5, 0.3333, 0.4952], ["N", 0.6667, 0.6667, 0.4952], ["N", 0.8333, 1.0, 0.4952], ["N", 0.6667, 0.1667, 0.4952], ["N", 0.8333, 0.5, 0.4952], ["N", 0.0, 0.8333, 0.4952], ["N", 1.0, 0.3333, 0.4952], ["Ga", 0.1667, 0.6667, 0.4515], ["Ga", 0.3333, 1.0, 0.4515], ["Ga", 0.1667, 0.1667, 0.4515], ["Ga", 0.3333, 0.5, 0.4515], ["Ga", 0.5, 0.8333, 0.4515], ["Ga", 0.5, 0.3333, 0.4515], ["Ga", 0.6667, 0.6667, 0.4515], ["Ga", 0.8333, 1.0, 0.4515], ["Ga", 0.6667, 0.1667, 0.4515], ["Ga", 0.8333, 0.5, 0.4515], ["Ga", 0.0, 0.8333, 0.4515], ["Ga", 1.0, 0.3333, 0.4515], ["N", 0.0, 0.5, 0.4373], ["N", 0.1667, 0.8333, 0.4373], ["N", 0.0, 0.0, 0.4373], ["N", 0.1667, 0.3333, 0.4373], ["N", 0.3333, 0.6667, 0.4373], ["N", 0.3333, 0.1667, 0.4373], ["N", 0.5, 0.5, 0.4373], ["N", 0.6667, 0.8333, 0.4373], ["N", 0.5, 0.0, 0.4373], ["N", 0.6667, 0.3333, 0.4373], ["N", 0.8333, 0.6667, 0.4373], ["N", 0.8333, 0.1667, 0.4373], ["Ga", 0.0, 0.5, 0.3937], ["Ga", 0.1667, 0.8333, 0.3937], ["Ga", 0.0, 0.0, 0.3937], ["Ga", 0.1667, 0.3333, 0.3937], ["Ga", 0.3333, 0.6667, 0.3937], ["Ga", 0.3333, 0.1667, 0.3937], ["Ga", 0.5, 0.5, 0.3937], ["Ga", 0.6667, 0.8333, 0.3937], ["Ga", 0.5, 0.0, 0.3937], ["Ga", 0.6667, 0.3333, 0.3937], ["Ga", 0.8333, 0.6667, 0.3937], ["Ga", 0.8333, 0.1667, 0.3937], ["N", 0.1667, 0.6667, 0.3794], ["N", 0.3333, 1.0, 0.3794], ["N", 0.1667, 0.1667, 0.3794], ["N", 0.3333, 0.5, 0.3794], ["N", 0.5, 0.8333, 0.3794], ["N", 0.5, 0.3333, 0.3794], ["N", 0.6667, 0.6667, 0.3794], ["N", 0.8333, 1.0, 0.3794], ["N", 0.6667, 0.1667, 0.3794], ["N", 0.8333, 0.5, 0.3794], ["N", 0.0, 0.8333, 0.3794], ["N", 1.0, 0.3333, 0.3794], ["H", 0.3333, 1.0, 0.3567], ["H", 0.1667, 0.1667, 0.3567], ["H", 0.3333, 0.5, 0.3567], ["H", 0.5, 0.8333, 0.3567], ["H", 0.6667, 0.6667, 0.3567], ["H", 0.6667, 0.1667, 0.3567], ["H", 0.8333, 0.5, 0.3567], ["H", 0.0, 0.8333, 0.3567], ["H", 1.0, 0.3333, 0.3567], ["Ga", 0.0073, 0.5035, 0.0001], ["Ga", 0.169, 0.8404, 0.0028], ["Ga", 0.0063, 0.0065, 0.0013], ["Ga", 0.168, 0.3324, 0.0026], ["Ga", 0.3385, 0.6699, 0.9986], ["Ga", 0.3363, 0.171, 0.0003], ["Ga", 0.5005, 0.5054, 0.0032], ["Ga", 0.6699, 0.8466, 0.9983], ["Ga", 0.4991, 0.0012, 0.9978], ["Ga", 0.67, 0.3347, 1.0], ["Ga", 0.8378, 0.6707, 0.0019], ["Ga", 0.839, 0.1739, 0.9984], ["N", 0.1706, 0.6714, 0.0139], ["N", 0.338, 0.0066, 0.0146], ["N", 0.1719, 0.1687, 0.0159], ["N", 0.3327, 0.5025, 0.015], ["N", 0.5017, 0.8377, 0.0143], ["N", 0.5052, 0.3384, 0.0145], ["N", 0.6705, 0.6755, 0.0133], ["N", 0.8391, 0.0079, 0.0135], ["N", 0.6683, 0.1676, 0.0129], ["N", 0.8372, 0.5014, 0.0136], ["N", 0.0009, 0.8374, 0.016], ["N", 0.0019, 0.3367, 0.0152], ["Ga", 0.1676, 0.6668, 0.0576], ["Ga", 0.3351, 0.0015, 0.0579], ["Ga", 0.1676, 0.1665, 0.0586], ["Ga", 0.3328, 0.5008, 0.0583], ["Ga", 0.5002, 0.8341, 0.0573], ["Ga", 0.5007, 0.3334, 0.058], ["Ga", 0.6677, 0.6691, 0.0576], ["Ga", 0.8338, 0.0012, 0.0573], ["Ga", 0.6667, 0.166, 0.057], ["Ga", 0.8339, 0.4996, 0.0577], ["Ga", 0.0003, 0.8342, 0.0588], ["Ga", 0.9994, 0.3332, 0.0581], ["N", 0.0, 0.5, 0.0721], ["N", 0.1667, 0.8333, 0.0721], ["N", 0.0, 0.0, 0.0721], ["N", 0.1667, 0.3333, 0.0721], ["N", 0.3333, 0.6667, 0.0721], ["N", 0.3333, 0.1667, 0.0721], ["N", 0.5, 0.5, 0.0721], ["N", 0.6667, 0.8333, 0.0721], ["N", 0.5, 0.0, 0.0721], ["N", 0.6667, 0.3333, 0.0721], ["N", 0.8333, 0.6667, 0.0721], ["N", 0.8333, 0.1667, 0.0721], ["Ga", 0.0, 0.5, 0.1157], ["Ga", 0.1667, 0.8333, 0.1157], ["Ga", 0.0, 0.0, 0.1157], ["Ga", 0.1667, 0.3333, 0.1157], ["Ga", 0.3333, 0.6667, 0.1157], ["Ga", 0.3333, 0.1667, 0.1157], ["Ga", 0.5, 0.5, 0.1157], ["Ga", 0.6667, 0.8333, 0.1157], ["Ga", 0.5, 0.0, 0.1157], ["Ga", 0.6667, 0.3333, 0.1157], ["Ga", 0.8333, 0.6667, 0.1157], ["Ga", 0.8333, 0.1667, 0.1157], ["N", 0.1667, 0.6667, 0.13], ["N", 0.3333, 1.0, 0.13], ["N", 0.1667, 0.1667, 0.13], ["N", 0.3333, 0.5, 0.13], ["N", 0.5, 0.8333, 0.13], ["N", 0.5, 0.3333, 0.13], ["N", 0.6667, 0.6667, 0.13], ["N", 0.8333, 1.0, 0.13], ["N", 0.6667, 0.1667, 0.13], ["N", 0.8333, 0.5, 0.13], ["N", 0.0, 0.8333, 0.13], ["N", 1.0, 0.3333, 0.13], ["Ga", 0.1667, 0.6667, 0.1736], ["Ga", 0.3333, 1.0, 0.1736], ["Ga", 0.1667, 0.1667, 0.1736], ["Ga", 0.3333, 0.5, 0.1736], ["Ga", 0.5, 0.8333, 0.1736], ["Ga", 0.5, 0.3333, 0.1736], ["Ga", 0.6667, 0.6667, 0.1736], ["Ga", 0.8333, 1.0, 0.1736], ["Ga", 0.6667, 0.1667, 0.1736], ["Ga", 0.8333, 0.5, 0.1736], ["Ga", 0.0, 0.8333, 0.1736], ["Ga", 1.0, 0.3333, 0.1736], ["N", 0.0, 0.5, 0.1879], ["N", 0.1667, 0.8333, 0.1879], ["N", 0.0, 0.0, 0.1879], ["N", 0.1667, 0.3333, 0.1879], ["N", 0.3333, 0.6667, 0.1879], ["N", 0.3333, 0.1667, 0.1879], ["N", 0.5, 0.5, 0.1879], ["N", 0.6667, 0.8333, 0.1879], ["N", 0.5, 0.0, 0.1879], ["N", 0.6667, 0.3333, 0.1879], ["N", 0.8333, 0.6667, 0.1879], ["N", 0.8333, 0.1667, 0.1879], ["Ga", 0.0, 0.5, 0.2315], ["Ga", 0.1667, 0.8333, 0.2315], ["Ga", 0.0, 0.0, 0.2315], ["Ga", 0.1667, 0.3333, 0.2315], ["Ga", 0.3333, 0.6667, 0.2315], ["Ga", 0.3333, 0.1667, 0.2315], ["Ga", 0.5, 0.5, 0.2315], ["Ga", 0.6667, 0.8333, 0.2315], ["Ga", 0.5, 0.0, 0.2315], ["Ga", 0.6667, 0.3333, 0.2315], ["Ga", 0.8333, 0.6667, 0.2315], ["Ga", 0.8333, 0.1667, 0.2315], ["N", 0.1667, 0.6667, 0.2457], ["N", 0.3333, 1.0, 0.2457], ["N", 0.1667, 0.1667, 0.2457], ["N", 0.3333, 0.5, 0.2457], ["N", 0.5, 0.8333, 0.2457], ["N", 0.5, 0.3333, 0.2457], ["N", 0.6667, 0.6667, 0.2457], ["N", 0.8333, 1.0, 0.2457], ["N", 0.6667, 0.1667, 0.2457], ["N", 0.8333, 0.5, 0.2457], ["N", 0.0, 0.8333, 0.2457], ["N", 1.0, 0.3333, 0.2457], ["H", 0.3333, 1.0, 0.2685], ["H", 0.1667, 0.1667, 0.2685], ["H", 0.3333, 0.5, 0.2685], ["H", 0.5, 0.8333, 0.2685], ["H", 0.6667, 0.6667, 0.2685], ["H", 0.6667, 0.1667, 0.2685], ["H", 0.8333, 0.5, 0.2685], ["H", 0.0, 0.8333, 0.2685], ["H", 1.0, 0.3333, 0.2685], ["O", 0.663, 0.3425, 0.9574], ["O", 0.1876, 0.3914, 0.9105], ["O", 0.052, 0.718, 0.9136], ["Sm", 0.8829, 0.7803, 0.7571], ["Ta", 0.404, 0.7408, 0.7455], ["Ta", 0.0622, 0.6015, 0.6869], ["O", 0.5494, 0.5082, 0.8417], ["O", 0.3607, 0.5506, 0.7418], ["Sm", 0.6074, 0.6985, 0.9295], ["Sm", 0.1871, 0.1845, 0.9243], ["Ta", 0.6325, 0.9798, 0.6879], ["O", 0.8332, 0.8107, 0.9175], ["O", 0.0212, 0.4881, 0.9583], ["O", 0.8247, 0.5065, 0.8774], ["O", 0.5741, 0.3858, 0.7196], ["O", 0.5309, 0.9851, 0.8471], ["O", 0.9401, 0.3872, 0.905], ["O", 0.5297, 0.5182, 0.6689], ["O", 0.3381, 0.9691, 0.7999], ["Ta", 0.2195, 0.1471, 0.7633], ["Ta", 0.0676, 0.2124, 0.8347], ["O", 0.6998, 0.1005, 0.7915], ["O", 0.9771, 0.456, 0.6611], ["Sm", 0.1252, 0.4098, 0.7545], ["Sm", 0.3507, 0.4389, 0.8715], ["Sm", 0.351, 0.5335, 0.6907], ["O", 0.1455, 0.5476, 0.7176], ["O", 0.8472, 0.2005, 0.9569], ["O", 0.0118, 0.6854, 0.7605], ["O", 0.1345, 0.2919, 0.9628], ["O", 0.4628, 0.8782, 0.9022], ["O", 0.117, 0.7239, 0.8171], ["Ta", 0.5101, 0.8199, 0.8662], ["Ta", 0.0067, 0.8425, 0.938], ["Sm", 0.6643, 0.0497, 0.9274], ["O", 0.1947, 0.3284, 0.6694], ["O", 0.1545, 0.2389, 0.7365], ["O", 0.5717, 0.8515, 0.7643], ["Ta", 0.8337, 0.845, 0.6896], ["Sm", 0.0289, 0.7229, 0.8635], ["O", 0.4834, 0.9955, 0.9569], ["O", 0.0344, 0.0023, 0.9604], ["O", 0.1661, 0.8576, 0.9618], ["O", 0.6729, 0.8405, 0.6654], ["O", 0.7136, 0.3575, 0.7706], ["O", 0.8523, 0.9579, 0.7722], ["O", 0.0437, 0.5279, 0.8545], ["O", 0.9562, 0.1332, 0.9105], ["O", 0.0178, 0.4347, 0.795], ["Ta", 0.898, 0.9688, 0.8879], ["O", 0.3037, 0.8426, 0.7434], ["O", 0.9237, 0.2549, 0.8434], ["O", 0.3835, 0.2709, 0.7805], ["O", 0.8836, 0.5567, 0.7032], ["O", 0.7716, 0.9594, 0.7152], ["O", 0.8511, 0.7658, 0.8599], ["Ta", 0.1819, 0.8086, 0.7768], ["O", 0.2648, 0.6312, 0.6643], ["O", 0.7426, 0.6443, 0.7974], ["O", 0.2127, 0.4256, 0.8317], ["O", 0.1852, 0.2198, 0.865], ["Ta", 0.7512, 0.029, 0.7565], ["O", 0.075, 0.9718, 0.9029], ["O", 0.8919, 0.2357, 0.7546], ["Sm", 0.2997, 0.8048, 0.9349], ["O", 0.8714, 0.6804, 0.9609], ["O", 0.4018, 0.3161, 0.9057], ["O", 0.3319, 0.1529, 0.6675], ["Ta", 0.0282, 0.3412, 0.9354], ["O", 0.2948, 0.1107, 0.7282], ["O", 0.4948, 0.6539, 0.8876], ["O", 0.748, 0.3412, 0.827], ["O", 0.6948, 0.2069, 0.8897], ["O", 0.732, 0.6853, 0.7172], ["Ta", 0.8314, 0.3447, 0.8663], ["O", 0.2392, 0.919, 0.864], ["O", 0.6215, 0.075, 0.7221], ["O", 0.9399, 0.0215, 0.8476], ["O", 0.8161, 0.6924, 0.6638], ["O", 0.9856, 0.9155, 0.7164], ["O", 0.6577, 0.5246, 0.9189], ["O", 0.1185, 0.7717, 0.6665], ["Ta", 0.8157, 0.2967, 0.7898], ["O", 0.3527, 0.2073, 0.9594], ["O", 0.2586, 0.6575, 0.7821], ["O", 0.7776, 0.1201, 0.6654], ["Sm", 0.5752, 0.3739, 0.8056], ["O", 0.1154, 0.9472, 0.7743], ["Ta", 0.5168, 0.3709, 0.9397], ["Ta", 0.6973, 0.6873, 0.834], ["Sm", 0.1531, 0.13, 0.6927], ["O", 0.9739, 0.9892, 0.6632], ["O", 0.4737, 0.7809, 0.7063], ["Sm", 0.4865, 0.1712, 0.701], ["O", 0.7053, 0.9213, 0.89], ["O", 0.6714, 0.8772, 0.9579], ["O", 0.6253, 0.805, 0.8333], ["O", 0.4534, 0.2128, 0.8388], ["O", 0.494, 0.0063, 0.6673], ["O", 0.6567, 0.3509, 0.667], ["O", 0.3475, 0.6733, 0.9583], ["Sm", 0.8514, 0.5109, 0.9269], ["Ta", 0.3874, 0.0245, 0.8388], ["O", 0.3356, 0.6953, 0.8473], ["Ta", 0.6911, 0.5095, 0.6923], ["Ta", 0.1699, 0.5752, 0.823], ["O", 0.1101, 0.194, 0.7951], ["O", 0.4929, 0.505, 0.9613]]}, "structure_after_r2scan": {"lattice_angstrom": [[9.567, 5.524, 0.0], [-9.567, 5.524, 0.0], [0.0, 0.0, 44.881]], "sites_fractional": [["Ga", 0.9973, 0.4937, 0.6213], ["Ga", 0.1614, 0.8276, 0.6257], ["Ga", 0.9966, 0.0001, 0.6212], ["Ga", 0.1697, 0.3342, 0.6281], ["Ga", 0.3233, 0.6653, 0.6247], ["Ga", 0.3344, 0.1651, 0.6265], ["Ga", 0.506, 0.5003, 0.6261], ["Ga", 0.6646, 0.8317, 0.623], ["Ga", 0.4966, 0.0003, 0.6253], ["Ga", 0.6668, 0.3341, 0.6255], ["Ga", 0.8343, 0.6706, 0.6222], ["Ga", 0.8292, 0.1626, 0.6257], ["N", 0.1605, 0.6645, 0.6088], ["N", 0.3289, 0.9956, 0.6116], ["N", 0.1687, 0.1678, 0.6115], ["N", 0.3366, 0.5013, 0.6124], ["N", 0.4957, 0.8323, 0.6115], ["N", 0.4993, 0.332, 0.6113], ["N", 0.6651, 0.6665, 0.6095], ["N", 0.8287, 0.999, 0.6091], ["N", 0.6644, 0.1675, 0.6111], ["N", 0.8312, 0.5003, 0.6103], ["N", 0.0015, 0.8349, 0.6095], ["N", 0.9998, 0.3254, 0.6111], ["Ga", 0.1664, 0.6672, 0.5664], ["Ga", 0.3325, 0.9994, 0.5679], ["Ga", 0.1682, 0.1682, 0.5678], ["Ga", 0.3339, 0.4999, 0.5684], ["Ga", 0.499, 0.8332, 0.5676], ["Ga", 0.4998, 0.3332, 0.5678], ["Ga", 0.6657, 0.6662, 0.5666], ["Ga", 0.8324, 0.0003, 0.5665], ["Ga", 0.6665, 0.167, 0.5676], ["Ga", 0.8324, 0.4997, 0.5669], ["Ga", 0.001, 0.8334, 0.5666], ["Ga", 0.0005, 0.3309, 0.5675], ["N", 0.0, 0.5, 0.553], ["N", 0.1667, 0.8333, 0.553], ["N", 0.0, 0.0, 0.553], ["N", 0.1667, 0.3333, 0.553], ["N", 0.3333, 0.6667, 0.553], ["N", 0.3333, 0.1667, 0.553], ["N", 0.5, 0.5, 0.553], ["N", 0.6667, 0.8333, 0.553], ["N", 0.5, 0.0, 0.553], ["N", 0.6667, 0.3333, 0.553], ["N", 0.8333, 0.6667, 0.553], ["N", 0.8333, 0.1667, 0.553], ["Ga", 0.0, 0.5, 0.5094], ["Ga", 0.1667, 0.8333, 0.5094], ["Ga", 0.0, 0.0, 0.5094], ["Ga", 0.1667, 0.3333, 0.5094], ["Ga", 0.3333, 0.6667, 0.5094], ["Ga", 0.3333, 0.1667, 0.5094], ["Ga", 0.5, 0.5, 0.5094], ["Ga", 0.6667, 0.8333, 0.5094], ["Ga", 0.5, 0.0, 0.5094], ["Ga", 0.6667, 0.3333, 0.5094], ["Ga", 0.8333, 0.6667, 0.5094], ["Ga", 0.8333, 0.1667, 0.5094], ["N", 0.1667, 0.6667, 0.4952], ["N", 0.3333, 1.0, 0.4952], ["N", 0.1667, 0.1667, 0.4952], ["N", 0.3333, 0.5, 0.4952], ["N", 0.5, 0.8333, 0.4952], ["N", 0.5, 0.3333, 0.4952], ["N", 0.6667, 0.6667, 0.4952], ["N", 0.8333, 1.0, 0.4952], ["N", 0.6667, 0.1667, 0.4952], ["N", 0.8333, 0.5, 0.4952], ["N", 0.0, 0.8333, 0.4952], ["N", 1.0, 0.3333, 0.4952], ["Ga", 0.1667, 0.6667, 0.4515], ["Ga", 0.3333, 1.0, 0.4515], ["Ga", 0.1667, 0.1667, 0.4515], ["Ga", 0.3333, 0.5, 0.4515], ["Ga", 0.5, 0.8333, 0.4515], ["Ga", 0.5, 0.3333, 0.4515], ["Ga", 0.6667, 0.6667, 0.4515], ["Ga", 0.8333, 1.0, 0.4515], ["Ga", 0.6667, 0.1667, 0.4515], ["Ga", 0.8333, 0.5, 0.4515], ["Ga", 0.0, 0.8333, 0.4515], ["Ga", 1.0, 0.3333, 0.4515], ["N", 0.0, 0.5, 0.4373], ["N", 0.1667, 0.8333, 0.4373], ["N", 0.0, 0.0, 0.4373], ["N", 0.1667, 0.3333, 0.4373], ["N", 0.3333, 0.6667, 0.4373], ["N", 0.3333, 0.1667, 0.4373], ["N", 0.5, 0.5, 0.4373], ["N", 0.6667, 0.8333, 0.4373], ["N", 0.5, 0.0, 0.4373], ["N", 0.6667, 0.3333, 0.4373], ["N", 0.8333, 0.6667, 0.4373], ["N", 0.8333, 0.1667, 0.4373], ["Ga", 0.0, 0.5, 0.3937], ["Ga", 0.1667, 0.8333, 0.3937], ["Ga", 0.0, 0.0, 0.3937], ["Ga", 0.1667, 0.3333, 0.3937], ["Ga", 0.3333, 0.6667, 0.3937], ["Ga", 0.3333, 0.1667, 0.3937], ["Ga", 0.5, 0.5, 0.3937], ["Ga", 0.6667, 0.8333, 0.3937], ["Ga", 0.5, 0.0, 0.3937], ["Ga", 0.6667, 0.3333, 0.3937], ["Ga", 0.8333, 0.6667, 0.3937], ["Ga", 0.8333, 0.1667, 0.3937], ["N", 0.1667, 0.6667, 0.3794], ["N", 0.3333, 1.0, 0.3794], ["N", 0.1667, 0.1667, 0.3794], ["N", 0.3333, 0.5, 0.3794], ["N", 0.5, 0.8333, 0.3794], ["N", 0.5, 0.3333, 0.3794], ["N", 0.6667, 0.6667, 0.3794], ["N", 0.8333, 1.0, 0.3794], ["N", 0.6667, 0.1667, 0.3794], ["N", 0.8333, 0.5, 0.3794], ["N", 0.0, 0.8333, 0.3794], ["N", 1.0, 0.3333, 0.3794], ["H", 0.3333, 1.0, 0.3567], ["H", 0.1667, 0.1667, 0.3567], ["H", 0.3333, 0.5, 0.3567], ["H", 0.5, 0.8333, 0.3567], ["H", 0.6667, 0.6667, 0.3567], ["H", 0.6667, 0.1667, 0.3567], ["H", 0.8333, 0.5, 0.3567], ["H", 0.0, 0.8333, 0.3567], ["H", 1.0, 0.3333, 0.3567], ["Ga", 0.0089, 0.5016, 0.9993], ["Ga", 0.1661, 0.8386, 0.0025], ["Ga", 0.0033, 0.0028, 0.0011], ["Ga", 0.1648, 0.3278, 0.0025], ["Ga", 0.3413, 0.666, 0.9992], ["Ga", 0.3341, 0.1675, 0.0016], ["Ga", 0.498, 0.5003, 0.0033], ["Ga", 0.6695, 0.8454, 0.9982], ["Ga", 0.495, 0.9961, 0.9984], ["Ga", 0.6679, 0.3303, 0.0009], ["Ga", 0.8345, 0.6665, 0.002], ["Ga", 0.8383, 0.1732, 0.9981], ["N", 0.1721, 0.6704, 0.0132], ["N", 0.3348, 0.0026, 0.0151], ["N", 0.1687, 0.1645, 0.0162], ["N", 0.3304, 0.497, 0.0153], ["N", 0.5014, 0.8349, 0.0147], ["N", 0.5044, 0.3353, 0.0153], ["N", 0.6678, 0.6721, 0.0132], ["N", 0.8383, 0.0072, 0.0135], ["N", 0.666, 0.1633, 0.0132], ["N", 0.8375, 0.4983, 0.0133], ["N", 0.9976, 0.8336, 0.016], ["N", 0.0009, 0.3356, 0.0152], ["Ga", 0.1677, 0.6668, 0.0573], ["Ga", 0.3345, 0.0007, 0.0581], ["Ga", 0.1668, 0.166, 0.0587], ["Ga", 0.3323, 0.5, 0.0584], ["Ga", 0.5003, 0.8338, 0.0575], ["Ga", 0.5006, 0.3332, 0.0584], ["Ga", 0.6672, 0.6688, 0.0575], ["Ga", 0.8338, 0.0013, 0.0572], ["Ga", 0.6664, 0.1652, 0.0571], ["Ga", 0.8343, 0.4993, 0.0576], ["Ga", 0.9999, 0.8339, 0.0587], ["Ga", 0.9992, 0.3332, 0.058], ["N", 0.0, 0.5, 0.0721], ["N", 0.1667, 0.8333, 0.0721], ["N", 0.0, 0.0, 0.0721], ["N", 0.1667, 0.3333, 0.0721], ["N", 0.3333, 0.6667, 0.0721], ["N", 0.3333, 0.1667, 0.0721], ["N", 0.5, 0.5, 0.0721], ["N", 0.6667, 0.8333, 0.0721], ["N", 0.5, 0.0, 0.0721], ["N", 0.6667, 0.3333, 0.0721], ["N", 0.8333, 0.6667, 0.0721], ["N", 0.8333, 0.1667, 0.0721], ["Ga", 0.0, 0.5, 0.1157], ["Ga", 0.1667, 0.8333, 0.1157], ["Ga", 0.0, 0.0, 0.1157], ["Ga", 0.1667, 0.3333, 0.1157], ["Ga", 0.3333, 0.6667, 0.1157], ["Ga", 0.3333, 0.1667, 0.1157], ["Ga", 0.5, 0.5, 0.1157], ["Ga", 0.6667, 0.8333, 0.1157], ["Ga", 0.5, 0.0, 0.1157], ["Ga", 0.6667, 0.3333, 0.1157], ["Ga", 0.8333, 0.6667, 0.1157], ["Ga", 0.8333, 0.1667, 0.1157], ["N", 0.1667, 0.6667, 0.13], ["N", 0.3333, 1.0, 0.13], ["N", 0.1667, 0.1667, 0.13], ["N", 0.3333, 0.5, 0.13], ["N", 0.5, 0.8333, 0.13], ["N", 0.5, 0.3333, 0.13], ["N", 0.6667, 0.6667, 0.13], ["N", 0.8333, 1.0, 0.13], ["N", 0.6667, 0.1667, 0.13], ["N", 0.8333, 0.5, 0.13], ["N", 0.0, 0.8333, 0.13], ["N", 1.0, 0.3333, 0.13], ["Ga", 0.1667, 0.6667, 0.1736], ["Ga", 0.3333, 1.0, 0.1736], ["Ga", 0.1667, 0.1667, 0.1736], ["Ga", 0.3333, 0.5, 0.1736], ["Ga", 0.5, 0.8333, 0.1736], ["Ga", 0.5, 0.3333, 0.1736], ["Ga", 0.6667, 0.6667, 0.1736], ["Ga", 0.8333, 1.0, 0.1736], ["Ga", 0.6667, 0.1667, 0.1736], ["Ga", 0.8333, 0.5, 0.1736], ["Ga", 0.0, 0.8333, 0.1736], ["Ga", 1.0, 0.3333, 0.1736], ["N", 0.0, 0.5, 0.1879], ["N", 0.1667, 0.8333, 0.1879], ["N", 0.0, 0.0, 0.1879], ["N", 0.1667, 0.3333, 0.1879], ["N", 0.3333, 0.6667, 0.1879], ["N", 0.3333, 0.1667, 0.1879], ["N", 0.5, 0.5, 0.1879], ["N", 0.6667, 0.8333, 0.1879], ["N", 0.5, 0.0, 0.1879], ["N", 0.6667, 0.3333, 0.1879], ["N", 0.8333, 0.6667, 0.1879], ["N", 0.8333, 0.1667, 0.1879], ["Ga", 0.0, 0.5, 0.2315], ["Ga", 0.1667, 0.8333, 0.2315], ["Ga", 0.0, 0.0, 0.2315], ["Ga", 0.1667, 0.3333, 0.2315], ["Ga", 0.3333, 0.6667, 0.2315], ["Ga", 0.3333, 0.1667, 0.2315], ["Ga", 0.5, 0.5, 0.2315], ["Ga", 0.6667, 0.8333, 0.2315], ["Ga", 0.5, 0.0, 0.2315], ["Ga", 0.6667, 0.3333, 0.2315], ["Ga", 0.8333, 0.6667, 0.2315], ["Ga", 0.8333, 0.1667, 0.2315], ["N", 0.1667, 0.6667, 0.2457], ["N", 0.3333, 1.0, 0.2457], ["N", 0.1667, 0.1667, 0.2457], ["N", 0.3333, 0.5, 0.2457], ["N", 0.5, 0.8333, 0.2457], ["N", 0.5, 0.3333, 0.2457], ["N", 0.6667, 0.6667, 0.2457], ["N", 0.8333, 1.0, 0.2457], ["N", 0.6667, 0.1667, 0.2457], ["N", 0.8333, 0.5, 0.2457], ["N", 0.0, 0.8333, 0.2457], ["N", 1.0, 0.3333, 0.2457], ["H", 0.3333, 1.0, 0.2685], ["H", 0.1667, 0.1667, 0.2685], ["H", 0.3333, 0.5, 0.2685], ["H", 0.5, 0.8333, 0.2685], ["H", 0.6667, 0.6667, 0.2685], ["H", 0.6667, 0.1667, 0.2685], ["H", 0.8333, 0.5, 0.2685], ["H", 0.0, 0.8333, 0.2685], ["H", 1.0, 0.3333, 0.2685], ["O", 0.6541, 0.3288, 0.9583], ["O", 0.1924, 0.3831, 0.9123], ["O", 0.0419, 0.7091, 0.9139], ["Sm", 0.8947, 0.7719, 0.7547], ["Ta", 0.4165, 0.7452, 0.7469], ["Ta", 0.0767, 0.6167, 0.6864], ["O", 0.5718, 0.5293, 0.8386], ["O", 0.3706, 0.5546, 0.7417], ["Sm", 0.5762, 0.6855, 0.93], ["Sm", 0.1782, 0.1684, 0.9247], ["Ta", 0.6407, 0.9816, 0.6881], ["O", 0.8155, 0.7971, 0.9172], ["O", 0.0344, 0.494, 0.9573], ["O", 0.8236, 0.5139, 0.8757], ["O", 0.5876, 0.3921, 0.7203], ["O", 0.5302, 0.0003, 0.8516], ["O", 0.9501, 0.3876, 0.9027], ["O", 0.5401, 0.5159, 0.6676], ["O", 0.3509, 0.9927, 0.8024], ["Ta", 0.2196, 0.1497, 0.7642], ["Ta", 0.065, 0.2153, 0.836], ["O", 0.7058, 0.0903, 0.7921], ["O", 0.9877, 0.4675, 0.6616], ["Sm", 0.1297, 0.4218, 0.7538], ["Sm", 0.3815, 0.4102, 0.8688], ["Sm", 0.3684, 0.5453, 0.6902], ["O", 0.1652, 0.5728, 0.7174], ["O", 0.8443, 0.2094, 0.9573], ["O", 0.0429, 0.6936, 0.7585], ["O", 0.1197, 0.2764, 0.9637], ["O", 0.4492, 0.8631, 0.9034], ["O", 0.1241, 0.7314, 0.8167], ["Ta", 0.5008, 0.8185, 0.866], ["Ta", 0.9876, 0.8276, 0.9377], ["Sm", 0.6559, 0.0495, 0.928], ["O", 0.1995, 0.336, 0.6687], ["O", 0.1514, 0.2368, 0.7378], ["O", 0.5871, 0.8444, 0.7647], ["Ta", 0.8372, 0.8442, 0.6884], ["Sm", 0.0333, 0.7394, 0.8632], ["O", 0.468, 0.9805, 0.9581], ["O", 0.0175, 0.9876, 0.9602], ["O", 0.1516, 0.8489, 0.9618], ["O", 0.672, 0.838, 0.6648], ["O", 0.7328, 0.3546, 0.7709], ["O", 0.8673, 0.9575, 0.7714], ["O", 0.0372, 0.5297, 0.8533], ["O", 0.9441, 0.1259, 0.911], ["O", 0.0211, 0.4394, 0.7951], ["Ta", 0.8832, 0.961, 0.8882], ["O", 0.3343, 0.8647, 0.7468], ["O", 0.9156, 0.2598, 0.8394], ["O", 0.3833, 0.2837, 0.7796], ["O", 0.8954, 0.5685, 0.7033], ["O", 0.7816, 0.9598, 0.7147], ["O", 0.8473, 0.7765, 0.8578], ["Ta", 0.2007, 0.8222, 0.7782], ["O", 0.2726, 0.6433, 0.6639], ["O", 0.7465, 0.6526, 0.7943], ["O", 0.2138, 0.4273, 0.8336], ["O", 0.1751, 0.2083, 0.8662], ["Ta", 0.763, 0.0272, 0.7568], ["O", 0.0552, 0.9533, 0.9016], ["O", 0.899, 0.2304, 0.7565], ["Sm", 0.2788, 0.7759, 0.9359], ["O", 0.8554, 0.6666, 0.9608], ["O", 0.3978, 0.2768, 0.9062], ["O", 0.3404, 0.1558, 0.6672], ["Ta", 0.0304, 0.3385, 0.9344], ["O", 0.2963, 0.1124, 0.7294], ["O", 0.4798, 0.6442, 0.8837], ["O", 0.7335, 0.33, 0.8273], ["O", 0.6967, 0.2332, 0.8924], ["O", 0.7302, 0.6841, 0.7152], ["Ta", 0.8307, 0.3536, 0.8654], ["O", 0.2453, 0.9438, 0.8639], ["O", 0.6347, 0.0758, 0.7229], ["O", 0.9231, 0.0279, 0.8486], ["O", 0.8224, 0.6925, 0.6627], ["O", 0.992, 0.9102, 0.7139], ["O", 0.6343, 0.5058, 0.9172], ["O", 0.1279, 0.7852, 0.6661], ["Ta", 0.8226, 0.2869, 0.7929], ["O", 0.3445, 0.196, 0.9611], ["O", 0.2699, 0.6605, 0.7831], ["O", 0.7851, 0.1219, 0.6654], ["Sm", 0.5891, 0.3917, 0.8012], ["O", 0.123, 0.9485, 0.7748], ["Ta", 0.5082, 0.3528, 0.9406], ["Ta", 0.7037, 0.71, 0.8299], ["Sm", 0.1558, 0.1334, 0.6924], ["O", 0.9729, 0.9903, 0.6618], ["O", 0.483, 0.7888, 0.7073], ["Sm", 0.4926, 0.1689, 0.7032], ["O", 0.6917, 0.9141, 0.8902], ["O", 0.6715, 0.8789, 0.9583], ["O", 0.6131, 0.8114, 0.8315], ["O", 0.4478, 0.2427, 0.8407], ["O", 0.5009, 0.0034, 0.6671], ["O", 0.6684, 0.3535, 0.6667], ["O", 0.3643, 0.6633, 0.9589], ["Sm", 0.838, 0.4938, 0.9261], ["Ta", 0.398, 0.0534, 0.8411], ["O", 0.3267, 0.7113, 0.8468], ["Ta", 0.7011, 0.5109, 0.6915], ["Ta", 0.171, 0.5758, 0.8235], ["O", 0.1122, 0.1857, 0.7983], ["O", 0.4828, 0.4872, 0.9619]]}, "definitions": "The barrier for holes is the channel's valence edge less the insulator's, and that for electrons is the insulator's conduction edge less the channel's. By our own rule, the glass's valence edge passes over one filled level for every 20 anions, which in oxides usually puts it 0.2 to 0.7 eV under the highest, and with nitrogen can put it further. Its conduction edge passes over up to as many empty levels that are spread over fewer than ten atoms.", "run_times": ["r²SCAN and HSE06 on the channel's crystal in our DFT code (4 atoms): 11 s on 16 vCPUs (Intel Xeon).", "melt, quench and vibrations of the glass with PET-MAD, 6 runs (93 atoms): 1,441 to 2,507 s each on 4 vCPUs (AMD EPYC).", "r²SCAN relaxation of the glass in our DFT code, 6 runs (93 atoms): 214 to 911 s each on 16 vCPUs (Intel Xeon).", "levels of the glass in our DFT code, once with HSE06 and twice with dielectric-dependent PBE0, 6 runs (93 atoms): 222 to 548 s each on 16 vCPUs (AMD EPYC, Intel Xeon).", "melt and quench of the insulator on the channel with PET-MAD, 10 runs (276 atoms): 1,202 to 2,524 s each on 16 vCPUs (AMD EPYC).", "r²SCAN relaxation of the stack in our DFT code, 10 runs (366 atoms): 435 to 1,155 s each on 16 vCPUs (Intel Xeon)."]}